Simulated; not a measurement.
{"formula": "LuRu4B4", "space_group": "I4_1/acd", "property": "Mössbauer parameters", "of": {"nucleus": "99Ru"}, "method": {"name": "r²SCAN", "program": "dft", "known_error": "In our tests its isomer shifts missed 11 measured ones by 0.06 mm/s on average, of a range of 1.9."}, "notes": ["The parameters are for atoms at rest. Velocities are for the γ ray of 89.4 keV. The coupling is eQVzz, for the excited level's tabulated quadrupole moment Q of +231 mb (Stone, IAEA, INDC(NDS)-0833, 2021).", "The isomer shift is against Ru metal, from the density at the nucleus by a straight line that is fitted to the measured shifts of 11 sites. Four of those are complex ions, which we calculated in salts of our own choice. We haven't compared this nucleus's calculated couplings with measured ones.", "Spin–orbit coupling is left out, which can move the gradients at and beside Lu. In our tests it moved some heavy elements' by next to nothing, and Bi's in Bi₂Se₃ by over half.", "Where the asymmetry is near 1, the signs and Vzz's axis say little."], "caution": "The crystal's structure or ground state is in some doubt; see the notes after the results.", "structure": {"origin_choice": 2, "cell": {"a": 7.409, "c": 14.945}, "sites": [["Lu", "8b", 0, 0.25, 0.125], ["Ru", "32g", 0.115, 0.1, 0.4367], ["B", "32g", 0.1393, 0.0822, 0.2938]], "relaxed_in": "r²SCAN", "starting_structure": "a measured one from the Crystallography Open Database"}, "values": {"sites": {"Ru": {"isomer_shift_mm_per_s": -0.21, "quadrupole_coupling_mm_per_s": -0.44, "Vzz_1e21_V_per_m2": -5.67, "asymmetry": 0.88, "Vzz_axis": "towards a neighbouring B"}}}, "ground_state": {"method": "r²SCAN", "program": "dft", "energy_above_hull_meV_per_atom": 0, "magnetic_order": "none"}, "notes_on_the_results": {"notes": ["By Löwdin's projections, Ru's d orbitals hold 7.22 electrons, and dxy + dx²−y² − (dxz + dyz)/2 − dz² is +0.10, with z along the axis of Vzz. These counts move charge from anions to cations, so they compare only between sites with like neighbours, and to about 0.03 electron. A positive imbalance makes Vzz more positive, but uneven p orbitals, which aren't counted, often outweigh it.", "The remaining notes are on the crystal's structure and ground state.", "Learned potentials relaxed some other structures of this formula and put them higher, and DFT didn't calculate them, so one may still be lower."]}, "run_times": {"this_property": ["r²SCAN single point with electric field gradients, 2 runs (36 atoms): 19 s (245 k-points) and 20 s (147 k-points) on 16 vCPUs (AMD EPYC).", "r²SCAN single point (36 atoms, 245 k-points): 28 s on 16 vCPUs (AMD EPYC).", "Together these used 18 vCPU-minutes."]}}